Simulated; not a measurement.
{"formula": "Ba2NiN2", "space_group": "I4/mmm", "property": "effective masses", "method": {"name": "r²SCAN without spin–orbit coupling or phonons, as the bare bands' conductivity masses, averaged over each edge's carriers at 300 K", "program": "The DFT code and BoltzTraP2 26.3.1", "known_error": "We have no test on magnets or on bands as narrow as its holes', whose masses depend strongly on the functional, and whose real carriers often hop as small polarons."}, "notes": ["A carrier's mass is the harmonic mean over directions.", "The distance to the next band is the least at one k-point, among the states within 0.1 eV of the edge.", "The masses are averaged over magnetic domains.", "The moments are held in their order, which a real crystal may have lost at 300 K. Another order, even of nearly the same energy, can halve or double a heavy mass.", "Values are capped at 50 mₑ. A heavier mass is only rough, and the interpolation's noise can make it far too light.", "The remaining notes are on the crystal's structure and ground state.", "r²SCAN can choose the wrong magnetic order, or give one to a crystal that really has none."], "caution": "Some of these results are doubtful; see the notes after them.", "structure": {"cell": {"a": 4.088, "c": 12.814}, "sites": [["Ba", "4e", 0, 0, 0.3541], ["Ni", "2a", 0, 0, 0], ["N", "4e", 0, 0, 0.1356]], "relaxed_in": "r²SCAN", "starting_structure": "a calculated one from the Alexandria database"}, "values": {"electron_mass_mₑ": 0.52, "electron_masses_by_direction_mₑ": {"in the ab plane": 0.44, "along c": 0.82}, "electron_density_of_states_mass_mₑ": 0.98, "effective_density_of_conduction_states_at_300_K_per_cm3": 2.4e+19, "distance_to_the_next_conduction_band_of_its_spin_eV": 0.26, "hole_mass_mₑ": 17, "hole_masses_by_direction_mₑ": {"in the ab plane": 12, "along c": "over 50"}, "hole_density_of_states_mass_mₑ": 20, "effective_density_of_valence_states_at_300_K_per_cm3": 2.2e+21, "distance_to_the_next_valence_band_of_its_spin_eV": 0.01}, "ground_state": {"method": "r²SCAN", "program": "dft", "energy_above_hull_meV_per_atom": 0, "magnetic_order": "antiferromagnetic", "kind_of_order_is_decided_in_this_method": false}, "notes_on_the_results": {"notes": ["Holes: 12.2 mₑ in the ab plane and 74 along c, with a harmonic mean of 16.9. Their density-of-states mass, with all bands and valleys, is 19.5 mₑ. At the edge's own wavevector, the next band of its spin lies 0.17 eV lower. Among the states within 0.1 eV of the edge, that vertical distance falls to about 0.01 eV.", "The gap of these bands, 1.03 eV, is well under HSE06's, 1.89, but HSE06 can overstate the gaps of such compounds, so either may be the nearer.", "The magnetic cell is twice as large as the crystal's primitive cell. That folds the bands, so the next band can be the same one, brought from another wavevector.", "The remaining notes are on the crystal's structure and ground state.", "The magnetic order is undecided, since the states that were compared may fill their orbitals differently.", "Without a U, the gap in r²SCAN of a compound with moments on an open d shell can be several times too narrow."]}, "run_times": {"this_property": ["r²SCAN single point with band energies, 5 runs (10 atoms, 200 k-points, spin-polarised): from 11 s (bands at 72 k-points) to 28 s (bands at 279 k-points) on 16 vCPUs (AMD EPYC), summing to 99 s.", "BoltzTraP2, band interpolation and Boltzmann transport (10 atoms, 12 bands, 584 irreducible k-points): 11 s on 4 vCPUs (AMD EPYC).", "Together these used 27 vCPU-minutes."]}}